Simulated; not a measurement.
{"subject": "ZnO with Sr on 6.25% of the Zn sites (2.6×10²¹ cm⁻³)", "series": ["Dopants on 6.25% of the Zn sites of ZnO (2.6×10²¹ cm⁻³)", "Sr on Zn in ZnO"], "host": {"name": "ZnO", "space_group": "P6_3mc", "conventional_vectors_ang": {"a": [3.235, 0.0, 0.0], "b": [-1.618, 2.802, 0.0], "c": [0.0, 0.0, 5.212]}, "about": "Its lattice was relaxed beforehand in our DFT code, with r²SCAN.", "conduction_edge_at": "Γ", "valence_edge_at": "Γ"}, "cell": {"about": "One neutral dopant in a periodic cell with the undoped lattice, so the dopants form an ordered array, all of them substitutional, with no pairs, clusters or compensating defects. It doesn't show whether so much can be dissolved, or how much of it would be active in a real sample. In particular, one neutral dopant can't form a negative DX centre by taking another's electron.", "formula": "Zn15O16Sr", "nearest_dopants_apart_ang": 6.5, "vectors_ang": [[6.471, 0.0, 0.0], [3.235, 5.604, 0.0], [0.0, 0.0, 10.423]]}, "structure": {"method": "r²SCAN in VASP 6.6.1 (our patched build), on a k-mesh of 4×4×4, shifted off Γ, with our own optimiser. PBEsol first relaxed 6 starts with no symmetry in a cell of 72 atoms: the dopant on its site, with its neighbours moved out or in, with a bond broken in either of two ways, and shaken. r²SCAN then relaxed the lowest few there, each with the symmetry that it nearly had, and the best once more with no symmetry and a bond stretched. The lowest, and up to three others that might be lower at this concentration, were then relaxed in this cell. A form with less symmetry is taken only if it's lower by about 0.03 eV. In r²SCAN, a dopant whose valence differs from the replaced atom's began with a moment, and unless one is given lost it, or was lower without it. A hybrid's own relaxation, which wasn't run, might trap a carrier that this leaves free.", "site": "Zn site, beside 4 O", "point_group": "3m", "keeps_the_site's_symmetry": true, "dopant's_move_ang": 0.18, "bonds_ang": ["O 2.255", "O 2.255", "O 2.255", "O 2.322"], "the_replaced_atom's_bonds_ang": ["O 1.971", "O 1.971", "O 1.971", "O 1.978"], "atoms_near_the_dopant_ang": ["Sr 0.000 0.000 0.000", "O -1.768 -1.021 -0.958", "O 0.000 2.041 -0.958", "O 1.768 -1.021 -0.958", "O 0.000 0.000 2.322", "Zn -1.678 -0.969 2.553", "Zn 0.000 1.938 2.553", "Zn 1.678 -0.969 2.553"]}, "lattice_strain": {"method": "r²SCAN in VASP 6.6.1 (our patched build): the doped cell's stress, less the undoped cell's and corrected for the plane waves' cutoff and the forces left on its atoms, over the host's stiffness. This is the strain that would free the cell, to first order, averaged over the dopant's orientations. It includes the free carriers' own effect. The bands below are at the undoped lattice, and the gap's further change is the undoped host's under this strain, in r²SCAN.", "known_error": "Against measured lattices, for 17 dopants in Si, Ge, diamond, GaAs, GaSb and two oxides, the median error in the strain over the dopants' density was 0.25 Å³, or 9%, with every sign right, which passed our check. In those oxides, Nb's in SrTiO₃ was 1% too large, and Sn's in In₂O₃ 37% too small. It has no layered host.", "mean_linear_strain_percent": 1.212, "by_axis_percent": {"across c": 1.044, "along c": 1.549}, "linear_strain_over_the_dopants'_density_ang3": 4.58, "gap's_further_change_eV": -0.06}, "bands": {"method": "Each method is a self-consistent run in VASP 6.6.1 (our patched build) on the structure above, with a Gaussian smearing of 0.08 eV and no spin–orbit coupling. Our own script unfolds its orbitals by projecting them on the host's Bloch states. A doped cell's band edge is where most of the weight of the host's edge state has gone, so the dopant's own states may lie in the gap beyond it. Where the dopant splits degenerate states, an edge or valley is the mean of those that fold onto one k-point of the cell. Changes are from the same cell with no dopant, and an edge's own shift is against the mean potential at the cores of the host's atoms beyond the dopant's neighbours. A share on an atom is that of the weight within all the atoms' spheres. Carriers count as free where over half of their orbital (or 35%, if that gives a whole number of them) lies on the host's few states nearest the edge, or nearly all on its nearest dozen, and the edge itself holds some. Two filled orbitals that share one such state evenly count as one. The plane waves reach 430 eV, with the PAW files O_GW, Sr_sv and Zn_GW. The array folds host states near the conduction edge onto each other, and the dopant's self-consistent potential mixes them. The scattering potential is the root-mean-square matrix element between those that first become nearly level, about 1.05 eV from the edge and 0.60 Å⁻¹ apart, times the cell's volume. Where a second band is nearly level at the same wavevector, the mean includes the element with it too, which may be zero by symmetry. In the Born approximation the rate of scattering between them goes as its square. It isn't a mobility, and says nothing of scattering between other states. It's left out where the dopant mixes them strongly with further levels.", "known_error": "For 11 isovalent dopants in tetrahedral hosts and In₂O₃, HSE06's change of gap, with the lattice free, always had the measured sign, and a median error of 0.02 eV, or 18% (15 to 34% in the meta-GGAs). It missed our check on the differences between one host's dopants. In our tests on F in ZnO and Al in Si, a cutoff of 620 eV with finer grids moved the meta-GGAs' change of gap, Fermi level and mass by at most 1%. For Al in 54 atoms of Si, a finer k-mesh moved HSE06's by 3%, 1% and under 1%. The array's shape matters. For 147 dopants in two shapes of cell, scaled to one concentration, r²SCAN's change of gap differed by a median of 0.012 eV (28% of it), and for one in ten by over 0.04 eV, or more than its own size.", "HSE06, a screened hybrid": {"k_mesh": "3×3×3, through Γ", "spin": "It was run without spin.", "outcome": "It gives no free carriers.", "undoped_gap_eV": 2.514, "gap_change_eV": 0.101, "conduction_edge": {"shift_eV": 0.145, "weight_kept_percent": 90, "on_the_dopant_percent": 1.5}, "valence_edge": {"shift_eV": 0.044, "weight_kept_percent": 82, "on_the_dopant_percent": 0.5}, "gap_between_the_cell's_filled_and_empty_bands_at_the_k_points_run_eV": 2.615, "conduction_band_at_the_level_that_one_electron_for_each_dopant_would_reach": {"slope_over_the_undoped_band's": 1.02, "with_only_the_seven_nearest_put_down_to_the_array": 1.01, "with_the_array's_own_slowing": 0.97, "weight_kept_percent": 88, "on_the_dopant_percent": 1.3, "mostly_in_its_shell": "s", "on_the_replaced_atom_when_undoped_percent": 2.7}, "scattering_potential_for_electrons_eV_ang3": 67.0}, "r²SCAN, a meta-GGA": {"k_mesh": "6×6×6, shifted off Γ", "spin": "It was run without spin.", "outcome": "It gives no free carriers.", "undoped_gap_eV": 1.232, "gap_change_eV": 0.11, "conduction_edge": {"shift_eV": 0.166, "weight_kept_percent": 89, "on_the_dopant_percent": 1.5}, "valence_edge": {"shift_eV": 0.056, "weight_kept_percent": 81, "on_the_dopant_percent": 0.4}, "gap_between_the_cell's_filled_and_empty_bands_at_the_k_points_run_eV": 1.342, "conduction_band_at_the_level_that_one_electron_for_each_dopant_would_reach": {"slope_over_the_undoped_band's": 1.02, "with_only_the_seven_nearest_put_down_to_the_array": 1.01, "with_the_array's_own_slowing": 0.97, "weight_kept_percent": 88, "on_the_dopant_percent": 1.1, "mostly_in_its_shell": "s", "on_the_replaced_atom_when_undoped_percent": 2.6}, "scattering_potential_for_electrons_eV_ang3": 57.0}, "TASK, a meta-GGA made for band gaps": {"k_mesh": "6×6×6, shifted off Γ", "spin": "It was run without spin.", "outcome": "It gives no free carriers.", "undoped_gap_eV": 2.068, "gap_change_eV": 0.1, "conduction_edge": {"shift_eV": 0.174, "weight_kept_percent": 89, "on_the_dopant_percent": 1.3}, "valence_edge": {"shift_eV": 0.074, "weight_kept_percent": 79, "on_the_dopant_percent": 0.4}, "gap_between_the_cell's_filled_and_empty_bands_at_the_k_points_run_eV": 2.168, "conduction_band_at_the_level_that_one_electron_for_each_dopant_would_reach": {"slope_over_the_undoped_band's": 1.02, "with_only_the_seven_nearest_put_down_to_the_array": 1.01, "with_the_array's_own_slowing": 0.97, "weight_kept_percent": 87, "on_the_dopant_percent": 1.0, "mostly_in_its_shell": "s", "on_the_replaced_atom_when_undoped_percent": 2.7}, "scattering_potential_for_electrons_eV_ang3": 73.0}, "LAK, a meta-GGA made for gaps and bonding": {"k_mesh": "6×6×6, shifted off Γ", "spin": "It was run without spin.", "outcome": "It gives no free carriers.", "undoped_gap_eV": 1.464, "gap_change_eV": 0.106, "conduction_edge": {"shift_eV": 0.165, "weight_kept_percent": 89, "on_the_dopant_percent": 1.5}, "valence_edge": {"shift_eV": 0.059, "weight_kept_percent": 80, "on_the_dopant_percent": 0.4}, "gap_between_the_cell's_filled_and_empty_bands_at_the_k_points_run_eV": 1.57, "conduction_band_at_the_level_that_one_electron_for_each_dopant_would_reach": {"slope_over_the_undoped_band's": 1.02, "with_only_the_seven_nearest_put_down_to_the_array": 1.01, "with_the_array's_own_slowing": 0.97, "weight_kept_percent": 88, "on_the_dopant_percent": 1.2, "mostly_in_its_shell": "s", "on_the_replaced_atom_when_undoped_percent": 2.7}, "scattering_potential_for_electrons_eV_ang3": 61.0}, "agreement": "The methods agree on the number of free carriers. At the undoped lattice the gap widens in HSE06, r²SCAN, TASK and LAK."}, "run_times": ["PBEsol relaxation of a doped cell in VASP, 6 runs (72 atoms): 443 to 1,204 s each on 8 vCPUs (AMD EPYC).", "r²SCAN relaxation of a doped cell in VASP, 2 runs (72 atoms): 1,158 to 2,623 s each on 32 vCPUs (AMD EPYC).", "r²SCAN relaxation of a doped cell in VASP (32 atoms): 814 s on 16 vCPUs (AMD EPYC).", "r²SCAN stress of the doped cell in VASP (32 atoms): 655 s on 16 vCPUs (Intel Xeon).", "r²SCAN stress of the undoped cell in VASP (32 atoms): 1,227 s on 16 vCPUs (AMD EPYC).", "r²SCAN bands of the doped cell in VASP (32 atoms): 514 s on 16 vCPUs (Intel Xeon).", "r²SCAN bands of the undoped cell in VASP (32 atoms): 494 s on 16 vCPUs (AMD EPYC).", "TASK bands of the doped cell in VASP (32 atoms): 1,500 s on 16 vCPUs (AMD EPYC).", "TASK bands of the undoped cell in VASP (32 atoms): 482 s on 16 vCPUs (AMD EPYC).", "LAK bands of the doped cell in VASP (32 atoms): 610 s on 16 vCPUs (Intel Xeon).", "LAK bands of the undoped cell in VASP (32 atoms): 256 s on 16 vCPUs (AMD EPYC).", "HSE06 bands of the doped cell in VASP (32 atoms): 3,885 s on 32 vCPUs (AMD EPYC).", "HSE06 bands of the undoped cell in VASP (32 atoms): 2,194 s on 32 vCPUs (Intel Xeon)."]}